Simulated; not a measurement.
{"formula": "CaLaPTe", "space_group": "R3m", "property": "Raman spectrum", "method": {"name": "harmonic modes at Γ, from force constants by displacements in r²SCAN+rVV10, and Born charges and Raman tensors by perturbation theory in r²SCAN, with Placzek's formula for a powder's areas at 532 nm and 300 K, off resonance", "program": "The DFT code, with our own scripts for the modes, their symmetries and their areas", "known_error": "In our tests on 40 insulators, half of 110 measured Raman lines were met within 1.4%, and nine in ten within 7%; the line of largest area was the one that is measured strongest in 8 of 10 crystals (whose spectra we took from memory), and no efficiency was set against a measured one."}, "notes": ["Strongest means of largest area. Widths aren't calculated, and a narrow line may stand taller.", "Only a few kinds of bond are examined in naming a mode's motion, so it may also stretch others.", "Stability away from Γ wasn't calculated.", "The values leave out spin–orbit coupling.", "The remaining notes are on the crystal's structure and ground state.", "Without spin–orbit coupling, a narrow gap in r²SCAN+rVV10 of a compound of Sb, Te, Hg or Tl can be too wide as well as too narrow.", "With spin–orbit coupling a gap in r²SCAN+rVV10 is usually too narrow, so it needn't be nearer the real one than the gap without."], "caution": "Some of these results are doubtful; see the notes after them.", "values": {"lines_allowed_by_symmetry": 6, "strongest_line_cm-1": 239, "strongest_line_percent_of_area": 42, "strongest_line_efficiency_1e-9_per_cm_per_sr": 960, "total_efficiency_1e-9_per_cm_per_sr": 2300, "lines": [{"frequency_cm-1": 95, "symmetry": "E", "area_percent_of_strongest": 59, "kinetic_energy_and_motion": "Te 49%, La 48%"}, {"frequency_cm-1": 134, "symmetry": "A1", "area_percent_of_strongest": 10, "kinetic_energy_and_motion": "Te 60%, La 35%"}, {"frequency_cm-1": 142, "symmetry": "E", "area_percent_of_strongest": 16, "kinetic_energy_and_motion": "Ca 74%"}, {"frequency_cm-1": 211, "symmetry": "A1", "area_percent_of_strongest": 16, "kinetic_energy_and_motion": "Ca 75%, La 21%"}, {"frequency_cm-1": 217, "symmetry": "E", "area_percent_of_strongest": 37, "kinetic_energy_and_motion": "P 82%; stretches La–P and Ca–P"}, {"frequency_cm-1": 239, "symmetry": "A1", "area_percent_of_strongest": 100, "kinetic_energy_and_motion": "P 87%; stretches Ca–P and La–P"}], "optical_modes_by_where_symmetry_allows_them": {"Raman and infrared": "3A1 + 3E"}, "mean_electronic_permittivity": 8.33}, "structure": {"cell": {"a": 4.367, "c": 21.616}, "sites": [["Ca", "3a", 0, 0, 0], ["La", "3a", 0, 0, 0.4789], ["P", "3a", 0, 0, 0.7426], ["Te", "3a", 0, 0, 0.2436]], "relaxed_in": "r²SCAN+rVV10", "starting_structure": "a calculated one from the Alexandria database"}, "ground_state": {"method": "r²SCAN+rVV10", "program": "dft", "energy_above_hull_meV_per_atom": 57, "magnetic_order": "none"}, "notes_on_the_results": {"notes": ["In the vibration at 239 cm⁻¹, with the largest move of an atom taken as 0.1 Å, the first-order changes of length include +0.06 Å for La–P (2.94 Å long) and −0.07 Å for Ca–P (3.01 Å long).", "With a least direct gap of only 1.67 eV in r²SCAN+rVV10, the Raman strengths are rough, and in our test a gap of 1.2 eV gave ZnO the wrong strongest line. They grow fast as a gap narrows, so any error in the gap shows in them, and a laser of 2.33 eV that is near the real gap, or above it, gives other strengths, by resonance.", "Polar modes are given at their transverse frequencies, with only the Raman area that is scattered within about 15 cm⁻¹ of those. Their longitudinal and oblique waves scatter at other frequencies, up to 291 cm⁻¹, and are left out of the lines, the total and the shares."]}, "run_times": {"this_property": ["r²SCAN+rVV10 finite-difference Γ-point phonons with their ground state (4 atoms, 108 k-points): 23 s on 4 vCPUs (AMD EPYC).", "r²SCAN DFPT permittivity and Born charges with their ground state (4 atoms, 108 k-points, 256-point k-mesh for the density and further k-points of its own for the field's response): 35 s on 4 vCPUs (AMD EPYC).", "r²SCAN DFPT Raman tensors and χ⁽²⁾ with their ground state (4 atoms, 6×6×6 k-mesh, 12×12×12 k-mesh for the density and further k-points of its own for the field's response): 2.8 min on 16 vCPUs (Intel Xeon).", "Together these used 48 vCPU-minutes."]}}